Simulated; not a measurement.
{"material": "TiAl₃ on Si(110)", "family": "metallic compounds on silicon and germanium", "design": {"semiconductor": "Si", "face": "(110)", "contact": "TiAl3"}, "name": "TiAl₃ on Si(110)", "semiconductor": "Si", "semiconductor_face": "(110)", "contact": "TiAl3", "contact_structure": "D0₂₂", "contact_space_group": "I4/mmm", "spin": "none, so any magnetic order is left out", "terminating_element": null, "segregated_element": null, "method": "Periodic cells of alternating semiconductor and contact, each with two interfaces and its own orientation of the contact, which takes the strain. The learned potential PET-MAD chose each cell's endings and arrangement. Our DFT code then relaxed all but the semiconductor's middle in r²SCAN (PAW, 480 eV). A barrier joins r²SCAN's Fermi level to the bulk's HSE06 band edges through the electrostatic potential in that middle, with spin–orbit coupling in the valence edge. It and the interface energy are means of the cell's two interfaces. The interface energy is against the bulk semiconductor and the strained contact, whose strain energy is the learned potential's, at the chemical potentials given, which are in the middle of any range that is left free, and against the pure element for any added atoms. That with no reservoir has each cell at the potentials that favour it least, of those that the two crystals allow. A relaxation has settled once its forces are under 0.12 eV/Å and the next step promises under 0.03 eV, or once they are under 0.35 eV/Å and two steps have gained under 0.03 eV.", "check_against_measurements": {"summary": "This method failed its comparison with measurements on such contacts. Against published barriers of 12 compound contacts on Si and Ge, half of them sputtered nitrides and most with one reading, it was 0.30 eV off (root mean square). The difference between two contacts was 0.36 eV off, which is worse than the 0.26 eV of predicting none, and had the right sign in only 7 of 18 pairs that differ by 0.2 eV or more. Three of the nitrides, including the worst miss, had an amorphous layer at the interface, which the calculation lacks, but it fails without them too. SiGe and interface energies are unchecked. So these values are this method's, and aren't known to be a real contact's.", "properties": {}}, "notes": ["every interface is clean and at 0 K; the search lets the outer 3 to 4 Å of each crystal mix, which for a reactive metal can take up most or all of the contact, as that may be only 11 Å thick", "the search is short and can miss the lowest arrangement, and the barriers have no image lowering or band bending", "the k-mesh is shifted to leave out the zone's centre, so states at a band's very edge aren't sampled; a negative barrier means that the Fermi level lies in the band, and its size is rough", "VASP supplied the band edges' small steps from the k-mesh to the true extrema, and the spin–orbit shift"], "electron_barrier_eV": 0.34, "hole_barrier_eV": 0.78, "hse06_band_gap_eV": 1.12, "interface_energy_J_per_m2": 0.92, "interface_energy_with_no_reservoir_J_per_m2": 1.25, "values_are": "means over the cells", "cells_without_a_result": 0, "barrier_standard_error_eV": 0.08, "barrier_standard_error_is": "from the 0.14 eV by which such a contact's cells usually scatter", "chemical_potentials_against_the_elements_eV": {"Si": 0.0, "Ti": -0.87, "Al": -0.29}, "cells": [{"contact_face": "(112)", "contact_strains_percent": [1.3, 0.6], "area_angstrom2": 83.7, "formula": "Al54Si104Ti18", "electron_barrier_eV": 0.49, "hole_barrier_eV": 0.63, "interface_energy_J_per_m2": 1.06, "k_mesh": [6, 2, 1], "largest_force_eV_per_angstrom": 0.092, "relaxation_settled": true, "thickest_mixed_layer_angstrom": 0.0, "contact_atoms": 72, "contact_atoms_over_3.6_angstrom_from_the_semiconductors": 48, "structure_from_the_learned_potential": {"lattice_angstrom": [[0.0, 5.44, 0.0], [-15.386, 0.0, 0.0], [1.448, 2.696, 38.852]], "species": ["Al", "Al", "Al", "Al", "Al", "Al", "Al", "Al", "Al", "Ti", "Ti", "Ti", "Al", "Ti", "Al", "Al", "Al", "Al", "Al", "Ti", "Ti", "Al", "Al", "Al", "Si", "Si", "Si", "Si", "Si", "Si", "Si", "Si", "Si", "Si", "Si", "Si", "Si", "Si", "Si", "Si", "Si", "Si", "Si", "Si", "Si", "Si", "Si", "Si", "Si", "Si", "Si", "Si", "Si", "Si", "Si", "Si", "Si", "Si", "Si", "Si", "Si", "Si", "Si", "Si", "Si", "Si", "Si", "Si", "Si", "Si", "Si", "Si", "Si", "Si", "Si", "Si", "Si", "Si", "Si", "Si", "Si", "Si", "Si", "Si", "Si", "Si", "Si", "Si", "Si", "Si", "Si", "Si", "Si", "Si", "Si", "Si", "Si", "Si", "Si", "Si", "Si", "Si", "Si", "Si", "Si", "Si", "Si", "Si", "Si", "Si", "Si", "Si", "Si", "Si", "Si", "Si", "Si", "Si", "Si", "Si", "Si", "Si", "Si", "Si", "Si", "Si", "Si", "Si", "Al", "Al", "Al", "Ti", "Ti", "Al", "Al", "Al", "Al", "Al", "Ti", "Al", "Ti", "Ti", "Ti", "Al", "Al", "Al", "Al", "Al", "Al", "Al", "Al", "Al", "Al", "Al", "Al", "Al", "Al", "Al", "Al", "Al", "Al", "Ti", "Ti", "Ti", "Al", "Al", "Al", "Al", "Al", "Al", "Al", "Al", "Al", "Ti", "Ti", "Ti"], "cartesian_positions_angstrom": [[-2.37, 3.402, -16.099], [-15.201, 2.024, -16.068], [-15.199, 4.742, -16.06], [-12.627, 3.333, -16.06], [-4.94, 2.075, -16.018], [-4.927, 4.795, -16.018], [-10.083, 4.732, -15.989], [-10.072, 2.016, -15.985], [-7.49, 3.447, -16.005], [-2.331, 0.684, -15.973], [-12.606, 0.62, -15.935], [-7.467, 0.723, -15.902], [-13.757, 4.642, -13.853], [-0.938, 3.386, -13.87], [-3.396, 2.102, -13.835], [-3.447, 4.816, -13.829], [-13.754, 1.94, -13.822], [-8.62, 2.086, -13.768], [-8.557, 4.795, -13.76], [-11.267, 3.285, -13.717], [-5.998, 3.521, -13.705], [-0.823, 0.683, -13.632], [-5.908, 0.807, -13.59], [-11.128, 0.556, -13.578], [-15.346, 4.168, -11.646], [-1.958, 2.616, -11.625], [-13.327, 2.834, -11.541], [-3.946, 3.964, -11.546], [-9.624, 2.765, -11.535], [-7.657, 4.103, -11.514], [-11.472, 4.31, -11.474], [-5.865, 2.528, -11.463], [-15.368, 0.025, -9.687], [-1.918, 1.326, -9.677], [-3.851, 5.4, -9.658], [-13.445, 1.406, -9.649], [-9.6, 1.396, -9.618], [-7.692, 5.448, -9.595], [-11.518, 0.08, -9.525], [-5.763, 1.306, -9.521], [-1.913, 2.711, -7.743], [0.003, 4.095, -7.742], [-13.466, 2.734, -7.702], [-3.828, 4.08, -7.703], [-9.606, 2.734, -7.68], [-7.692, 4.09, -7.674], [-5.761, 2.742, -7.66], [-11.535, 4.08, -7.664], [-13.47, 1.366, -5.778], [-9.615, 1.362, -5.767], [-5.759, 1.359, -5.761], [-1.912, 1.372, -5.79], [-11.543, 0.012, -5.758], [-7.689, 0.011, -5.759], [-3.831, 0.004, -5.775], [-0.003, -0.004, -5.788], [-11.539, 4.08, -3.846], [-7.693, 4.08, -3.846], [-3.846, 4.08, -3.846], [0.0, 4.08, -3.846], [-9.616, 2.72, -3.846], [-5.77, 2.72, -3.846], [-1.923, 2.72, -3.846], [-13.462, 2.72, -3.846], [-9.616, 1.36, -1.923], [-5.77, 1.36, -1.923], [-1.923, 1.36, -1.923], [-13.462, 1.36, -1.923], [-7.693, 0.0, -1.923], [-3.846, 0.0, -1.923], [0.0, 0.0, -1.923], [-11.539, 0.0, -1.923], [-7.693, 4.08, 0.0], [-3.846, 4.08, 0.0], [0.0, 4.08, 0.0], [-11.539, 4.08, 0.0], [-5.77, 2.72, 0.0], [-1.923, 2.72, 0.0], [-13.462, 2.72, 0.0], [-9.616, 2.72, 0.0], [-5.77, 1.36, 1.923], [-1.923, 1.36, 1.923], [-13.462, 1.36, 1.923], [-9.616, 1.36, 1.923], [-3.846, 0.0, 1.923], [0.0, 0.0, 1.923], [-11.539, 0.0, 1.923], [-7.693, 0.0, 1.923], [-3.846, 4.08, 3.846], [0.0, 4.08, 3.846], [-11.539, 4.08, 3.846], [-7.693, 4.08, 3.846], [-1.923, 2.72, 3.846], [-13.462, 2.72, 3.846], [-9.616, 2.72, 3.846], [-5.77, 2.72, 3.846], [-1.934, 1.353, 5.758], [-13.463, 1.356, 5.765], [-9.608, 1.36, 5.776], [-5.78, 1.367, 5.789], [-0.005, 0.006, 5.761], [-11.536, 0.006, 5.76], [-7.69, -0.01, 5.792], [-3.863, -0.002, 5.778], [-1.933, 2.73, 7.659], [-11.542, 4.068, 7.663], [-15.386, 4.077, 7.671], [-13.473, 2.722, 7.68], [-3.865, 4.068, 7.703], [-9.612, 2.722, 7.704], [-7.694, 4.083, 7.743], [-5.78, 2.698, 7.745], [-1.931, 1.287, 9.513], [-11.564, 0.065, 9.524], [-15.387, 5.433, 9.592], [-13.48, 1.381, 9.614], [-9.635, 1.387, 9.648], [-3.843, 5.38, 9.662], [-5.775, 1.306, 9.676], [-7.713, 0.006, 9.693], [-1.819, 2.506, 11.455], [-11.609, 4.288, 11.468], [-0.038, 4.084, 11.508], [-13.456, 2.75, 11.53], [-3.737, 3.934, 11.544], [-9.758, 2.814, 11.539], [-5.733, 2.593, 11.625], [-7.729, 4.138, 11.646], [-1.765, 0.78, 13.568], [-11.932, 0.536, 13.569], [-6.851, 0.662, 13.609], [-1.69, 3.498, 13.702], [-11.804, 3.262, 13.712], [-14.513, 4.769, 13.754], [-14.45, 2.056, 13.763], [-9.314, 1.915, 13.815], [-4.244, 4.797, 13.823], [-4.291, 2.08, 13.826], [-6.746, 3.365, 13.872], [-9.319, 4.62, 13.85], [-0.218, 0.7, 15.896], [-10.464, 0.599, 15.933], [-5.354, 0.663, 15.967], [-0.188, 3.423, 15.996], [-13.002, 1.996, 15.978], [-12.989, 4.712, 15.977], [-2.76, 4.772, 16.007], [-2.748, 2.05, 16.007], [-10.435, 3.311, 16.051], [-7.874, 4.722, 16.05], [-7.872, 2.002, 16.057], [-5.305, 3.382, 16.09], [-3.875, 0.671, 18.267], [-8.997, 0.637, 18.281], [-14.126, 0.651, 18.227], [-1.287, 2.028, 18.259], [-6.42, 2.01, 18.318], [-11.545, 1.989, 18.278], [-1.288, 4.753, 18.264], [-6.42, 4.74, 18.323], [-11.545, 4.719, 18.272], [-14.092, 3.37, 18.265], [-3.834, 3.393, 18.318], [-8.968, 3.359, 18.328], [-2.352, 3.391, 20.573], [-7.487, 3.37, 20.613], [-12.614, 3.357, 20.56], [-15.204, 4.731, 20.523], [-4.952, 4.748, 20.582], [-10.078, 4.709, 20.564], [-15.206, 2.02, 20.52], [-4.952, 2.032, 20.579], [-10.081, 1.998, 20.571], [-12.654, 0.639, 20.518], [-2.402, 0.674, 20.527], [-7.529, 0.65, 20.58]]}, "structure_relaxed_in_r2scan": {"lattice_angstrom": [[0.0, 5.44, 0.0], [-15.386, 0.0, 0.0], [1.492, 2.694, 38.848]], "species": ["Al", "Al", "Al", "Al", "Al", "Al", "Al", "Al", "Al", "Ti", "Ti", "Ti", "Al", "Ti", "Al", "Al", "Al", "Al", "Al", "Ti", "Ti", "Al", "Al", "Al", "Si", "Si", "Si", "Si", "Si", "Si", "Si", "Si", "Si", "Si", "Si", "Si", "Si", "Si", "Si", "Si", "Si", "Si", "Si", "Si", "Si", "Si", "Si", "Si", "Si", "Si", "Si", "Si", "Si", "Si", "Si", "Si", "Si", "Si", "Si", "Si", "Si", "Si", "Si", "Si", "Si", "Si", "Si", "Si", "Si", "Si", "Si", "Si", "Si", "Si", "Si", "Si", "Si", "Si", "Si", "Si", "Si", "Si", "Si", "Si", "Si", "Si", "Si", "Si", "Si", "Si", "Si", "Si", "Si", "Si", "Si", "Si", "Si", "Si", "Si", "Si", "Si", "Si", "Si", "Si", "Si", "Si", "Si", "Si", "Si", "Si", "Si", "Si", "Si", "Si", "Si", "Si", "Si", "Si", "Si", "Si", "Si", "Si", "Si", "Si", "Si", "Si", "Si", "Si", "Al", "Al", "Al", "Ti", "Ti", "Al", "Al", "Al", "Al", "Al", "Ti", "Al", "Ti", "Ti", "Ti", "Al", "Al", "Al", "Al", "Al", "Al", "Al", "Al", "Al", "Al", "Al", "Al", "Al", "Al", "Al", "Al", "Al", "Al", "Ti", "Ti", "Ti", "Al", "Al", "Al", "Al", "Al", "Al", "Al", "Al", "Al", "Ti", "Ti", "Ti"], "cartesian_positions_angstrom": [[-2.387, 3.414, -16.103], [-15.226, 2.041, -16.092], [-15.232, 4.768, -16.07], [-12.642, 3.331, -16.056], [-4.964, 2.079, -16.024], [-4.954, 4.813, -16.019], [-10.113, 4.729, -15.984], [-10.11, 2.005, -15.979], [-7.501, 3.458, -15.984], [-2.356, 0.698, -15.998], [-12.649, 0.613, -15.96], [-7.498, 0.736, -15.91], [-13.796, 4.613, -13.859], [-0.961, 3.423, -13.889], [-3.387, 2.122, -13.851], [-3.46, 4.842, -13.834], [-13.772, 1.924, -13.827], [-8.653, 2.1, -13.755], [-8.541, 4.814, -13.755], [-11.289, 3.262, -13.708], [-5.996, 3.548, -13.697], [-0.859, 0.713, -13.642], [-5.906, 0.84, -13.584], [-11.133, 0.526, -13.589], [-15.335, 4.088, -11.602], [-1.947, 2.596, -11.607], [-13.304, 2.801, -11.535], [-3.911, 3.939, -11.547], [-9.597, 2.796, -11.505], [-7.648, 4.116, -11.509], [-11.459, 4.28, -11.452], [-5.861, 2.547, -11.452], [-15.358, -0.002, -9.675], [-1.905, 1.308, -9.662], [-3.847, 5.395, -9.666], [-13.435, 1.384, -9.643], [-9.593, 1.401, -9.615], [-7.685, 5.456, -9.595], [-11.504, 0.073, -9.514], [-5.754, 1.31, -9.515], [-1.912, 2.702, -7.74], [0.01, 4.079, -7.735], [-13.462, 2.718, -7.701], [-3.822, 4.078, -7.708], [-9.598, 2.731, -7.68], [-7.688, 4.092, -7.68], [-5.754, 2.744, -7.663], [-11.532, 4.069, -7.666], [-13.468, 1.358, -5.775], [-9.612, 1.36, -5.768], [-5.757, 1.358, -5.762], [-1.912, 1.368, -5.786], [-11.54, 0.006, -5.76], [-7.685, 0.007, -5.761], [-3.829, 0.0, -5.779], [-0.002, -0.01, -5.789], [-11.539, 4.08, -3.846], [-7.693, 4.08, -3.846], [-3.846, 4.08, -3.846], [0.0, 4.08, -3.846], [-9.616, 2.72, -3.846], [-5.77, 2.72, -3.846], [-1.923, 2.72, -3.846], [-13.462, 2.72, -3.846], [-9.616, 1.36, -1.923], [-5.77, 1.36, -1.923], [-1.923, 1.36, -1.923], [-13.462, 1.36, -1.923], [-7.693, 0.0, -1.923], [-3.846, 0.0, -1.923], [0.0, 0.0, -1.923], [-11.539, 0.0, -1.923], [-7.693, 4.08, 0.0], [-3.846, 4.08, 0.0], [0.0, 4.08, 0.0], [-11.539, 4.08, 0.0], [-5.77, 2.72, 0.0], [-1.923, 2.72, 0.0], [-13.462, 2.72, 0.0], [-9.616, 2.72, 0.0], [-5.77, 1.36, 1.923], [-1.923, 1.36, 1.923], [-13.462, 1.36, 1.923], [-9.616, 1.36, 1.923], [-3.846, 0.0, 1.923], [0.0, 0.0, 1.923], [-11.539, 0.0, 1.923], [-7.693, 0.0, 1.923], [-3.846, 4.08, 3.846], [0.0, 4.08, 3.846], [-11.539, 4.08, 3.846], [-7.693, 4.08, 3.846], [-1.923, 2.72, 3.846], [-13.462, 2.72, 3.846], [-9.616, 2.72, 3.846], [-5.77, 2.72, 3.846], [-1.937, 1.354, 5.76], [-13.467, 1.356, 5.766], [-9.611, 1.355, 5.774], [-5.782, 1.365, 5.785], [-0.008, 0.004, 5.762], [-11.539, 0.002, 5.761], [-7.692, -0.014, 5.79], [-3.865, -0.003, 5.78], [-1.94, 2.737, 7.662], [-11.547, 4.062, 7.665], [-15.391, 4.084, 7.678], [-13.48, 2.724, 7.679], [-3.872, 4.071, 7.707], [-9.617, 2.711, 7.701], [-7.703, 4.072, 7.735], [-5.782, 2.694, 7.74], [-1.94, 1.299, 9.511], [-11.577, 0.063, 9.514], [-15.395, 5.446, 9.594], [-13.488, 1.391, 9.612], [-9.645, 1.372, 9.641], [-3.847, 5.384, 9.666], [-5.789, 1.297, 9.661], [-7.722, -0.014, 9.678], [-1.831, 2.531, 11.449], [-11.622, 4.266, 11.45], [-0.049, 4.104, 11.507], [-13.485, 2.783, 11.503], [-3.781, 3.923, 11.543], [-9.78, 2.788, 11.531], [-5.746, 2.582, 11.607], [-7.746, 4.072, 11.604], [-1.785, 0.818, 13.578], [-11.945, 0.505, 13.587], [-6.834, 0.693, 13.634], [-1.698, 3.527, 13.694], [-11.792, 3.242, 13.704], [-14.537, 4.791, 13.752], [-14.427, 2.077, 13.751], [-9.306, 1.904, 13.82], [-4.235, 4.822, 13.83], [-4.305, 2.101, 13.847], [-6.732, 3.402, 13.888], [-9.284, 4.592, 13.855], [-0.199, 0.713, 15.906], [-10.433, 0.591, 15.955], [-5.341, 0.676, 15.993], [-0.195, 3.435, 15.981], [-12.972, 1.982, 15.975], [-12.968, 4.706, 15.981], [-2.743, 4.791, 16.015], [-2.732, 2.056, 16.021], [-10.439, 3.308, 16.051], [-7.85, 4.745, 16.066], [-7.856, 2.019, 16.088], [-5.307, 3.392, 16.099], [-3.863, 0.677, 18.285], [-8.981, 0.652, 18.302], [-14.115, 0.655, 18.229], [-1.271, 2.033, 18.255], [-6.41, 2.024, 18.338], [-11.531, 1.995, 18.282], [-1.273, 4.753, 18.263], [-6.41, 4.748, 18.336], [-11.528, 4.718, 18.27], [-14.092, 3.373, 18.248], [-3.83, 3.396, 18.317], [-8.962, 3.372, 18.33], [-2.347, 3.395, 20.56], [-7.48, 3.373, 20.616], [-12.614, 3.37, 20.542], [-15.185, 4.743, 20.506], [-4.938, 4.751, 20.589], [-10.063, 4.713, 20.562], [-15.184, 2.028, 20.509], [-4.937, 2.033, 20.581], [-10.066, 1.997, 20.574], [-12.633, 0.65, 20.515], [-2.378, 0.675, 20.528], [-7.503, 0.651, 20.597]]}}, {"contact_face": "(001)", "contact_strains_percent": [6.7, 0.6], "area_angstrom2": 62.8, "formula": "Al40Si84Ti20", "electron_barrier_eV": 0.21, "hole_barrier_eV": 0.91, "interface_energy_J_per_m2": 0.74, "k_mesh": [6, 2, 1], "largest_force_eV_per_angstrom": 0.09, "relaxation_settled": true, "thickest_mixed_layer_angstrom": 0.5, "contact_atoms": 60, "contact_atoms_over_3.6_angstrom_from_the_semiconductors": 40, "structure_from_the_learned_potential": {"lattice_angstrom": [[0.0, 5.44, 0.0], [-11.539, 0.0, 0.0], [3.361, -0.018, 41.769]], "species": ["Al", "Al", "Al", "Al", "Al", "Al", "Al", "Al", "Al", "Al", "Al", "Ti", "Ti", "Ti", "Al", "Ti", "Si", "Si", "Si", "Si", "Si", "Si", "Ti", "Ti", "Si", "Si", "Si", "Si", "Si", "Si", "Si", "Si", "Si", "Si", "Si", "Si", "Si", "Si", "Si", "Si", "Si", "Si", "Si", "Si", "Si", "Si", "Si", "Si", "Si", "Si", "Si", "Si", "Si", "Si", "Si", "Si", "Si", "Si", "Si", "Si", "Si", "Si", "Si", "Si", "Si", "Si", "Si", "Si", "Si", "Si", "Si", "Si", "Si", "Si", "Si", "Si", "Si", "Si", "Si", "Si", "Si", "Si", "Si", "Si", "Si", "Si", "Si", "Si", "Si", "Si", "Si", "Si", "Si", "Si", "Si", "Si", "Ti", "Ti", "Si", "Si", "Si", "Si", "Si", "Si", "Ti", "Ti", "Ti", "Ti", "Al", "Al", "Al", "Al", "Al", "Al", "Al", "Al", "Al", "Al", "Al", "Al", "Ti", "Ti", "Ti", "Ti", "Al", "Al", "Al", "Al", "Al", "Al", "Al", "Al", "Al", "Al", "Al", "Al", "Ti", "Ti", "Ti", "Ti", "Al", "Al", "Al", "Al"], "cartesian_positions_angstrom": [[-9.123, 4.767, -15.784], [-0.459, 2.051, -15.783], [-0.46, 4.788, -15.774], [-9.124, 2.03, -15.774], [-6.207, 4.78, -15.72], [-3.374, 2.037, -15.72], [-6.214, 2.047, -15.708], [-3.368, 4.768, -15.707], [-7.762, 3.439, -13.771], [-1.825, 3.376, -13.769], [-10.565, 0.691, -13.676], [-10.563, 3.41, -13.651], [-1.952, 0.68, -13.576], [-7.635, 0.693, -13.574], [-4.795, 0.691, -13.536], [-4.791, 3.409, -13.457], [-0.482, 4.75, -11.924], [-9.11, 2.072, -11.926], [-6.378, 2.188, -11.757], [-3.204, 4.623, -11.754], [-2.95, 2.166, -11.736], [-6.64, 4.646, -11.732], [-9.364, 4.792, -11.487], [-0.22, 2.032, -11.481], [0.009, 5.416, -9.675], [-9.612, 1.406, -9.678], [-5.804, 1.331, -9.628], [-3.792, 0.041, -9.628], [-1.955, 1.49, -9.58], [-7.64, 5.324, -9.581], [-5.75, 2.71, -7.712], [-3.851, 4.098, -7.713], [-9.61, 2.71, -7.698], [-11.532, 4.102, -7.699], [-1.921, 2.779, -7.653], [-7.68, 4.03, -7.655], [-1.922, 1.366, -5.767], [-9.613, 1.355, -5.77], [-5.762, 1.361, -5.776], [0.005, 0.012, -5.768], [-7.687, -0.001, -5.767], [-3.847, 0.003, -5.775], [0.0, 4.08, -3.846], [-7.693, 4.08, -3.846], [-3.846, 4.08, -3.846], [-9.616, 2.72, -3.846], [-5.77, 2.72, -3.846], [-1.923, 2.72, -3.846], [-9.616, 1.36, -1.923], [-5.77, 1.36, -1.923], [-1.923, 1.36, -1.923], [-7.693, 0.0, -1.923], [-3.846, 0.0, -1.923], [0.0, 0.0, -1.923], [-7.693, 4.08, 0.0], [-3.846, 4.08, 0.0], [0.0, 4.08, 0.0], [-5.77, 2.72, 0.0], [-1.923, 2.72, 0.0], [-9.616, 2.72, 0.0], [-5.77, 1.36, 1.923], [-1.923, 1.36, 1.923], [-9.616, 1.36, 1.923], [-3.846, 0.0, 1.923], [0.0, 0.0, 1.923], [-7.693, 0.0, 1.923], [-3.846, 4.08, 3.846], [0.0, 4.08, 3.846], [-7.693, 4.08, 3.846], [-1.923, 2.72, 3.846], [-9.616, 2.72, 3.846], [-5.77, 2.72, 3.846], [-1.928, 1.358, 5.77], [-9.618, 1.358, 5.767], [-5.773, 1.355, 5.772], [-0.004, 0.001, 5.773], [-7.698, -0.001, 5.772], [-3.849, -0.001, 5.768], [-11.547, 4.058, 7.685], [-5.777, 2.732, 7.685], [-3.854, 4.082, 7.692], [-7.697, 4.079, 7.696], [-9.623, 2.71, 7.692], [-1.93, 2.713, 7.696], [-3.86, 0.04, 9.591], [-9.629, 1.304, 9.588], [-7.697, 0.014, 9.614], [-1.927, 1.331, 9.611], [-0.015, 5.389, 9.625], [-5.783, 1.395, 9.623], [-3.781, 4.177, 11.516], [-9.554, 2.597, 11.517], [-11.524, 3.989, 11.538], [-5.754, 2.785, 11.543], [-7.76, 4.139, 11.557], [-1.987, 2.634, 11.559], [-5.787, 4.729, 13.373], [-11.553, 2.058, 13.379], [-3.139, 4.899, 13.705], [-8.906, 1.875, 13.706], [-8.577, 4.827, 13.725], [-2.812, 1.946, 13.725], [-11.399, 4.808, 13.739], [-5.63, 1.974, 13.743], [-1.443, 0.668, 15.443], [-7.212, 0.672, 15.446], [-4.29, 3.404, 15.462], [-10.059, 3.374, 15.46], [-1.419, 3.394, 15.476], [-7.188, 3.387, 15.478], [-4.36, 0.666, 15.666], [-10.131, 0.674, 15.663], [-2.853, 4.756, 17.621], [-8.626, 2.025, 17.623], [-2.855, 2.05, 17.623], [-8.624, 4.73, 17.624], [-5.774, 2.044, 17.63], [-11.545, 4.737, 17.628], [-11.545, 2.034, 17.65], [-5.774, 4.746, 17.653], [-4.312, 0.679, 19.712], [-1.428, 3.397, 19.715], [-10.088, 0.663, 19.712], [-7.198, 3.385, 19.718], [-1.436, 0.675, 19.748], [-10.085, 3.385, 19.74], [-7.206, 0.667, 19.746], [-4.308, 3.397, 19.74], [-2.868, 2.033, 21.83], [-11.531, 4.75, 21.828], [-8.652, 2.029, 21.822], [-5.746, 4.751, 21.822], [-2.868, 4.75, 21.83], [-11.532, 2.032, 21.831], [-8.652, 4.75, 21.822], [-5.748, 2.029, 21.822], [-7.2, 0.671, 23.912], [-4.299, 3.386, 23.938], [-1.43, 0.671, 23.954], [-10.099, 3.395, 23.938], [-4.304, 0.668, 23.916], [-1.432, 3.391, 23.937], [-10.099, 0.674, 23.915], [-7.202, 3.391, 23.89]]}, "structure_relaxed_in_r2scan": {"lattice_angstrom": [[0.0, 5.44, 0.0], [-11.539, 0.0, 0.0], [3.363, -0.017, 41.742]], "species": ["Al", "Al", "Al", "Al", "Al", "Al", "Al", "Al", "Al", "Al", "Al", "Ti", "Ti", "Ti", "Al", "Ti", "Si", "Si", "Si", "Si", "Si", "Si", "Ti", "Ti", "Si", "Si", "Si", "Si", "Si", "Si", "Si", "Si", "Si", "Si", "Si", "Si", "Si", "Si", "Si", "Si", "Si", "Si", "Si", "Si", "Si", "Si", "Si", "Si", "Si", "Si", "Si", "Si", "Si", "Si", "Si", "Si", "Si", "Si", "Si", "Si", "Si", "Si", "Si", "Si", "Si", "Si", "Si", "Si", "Si", "Si", "Si", "Si", "Si", "Si", "Si", "Si", "Si", "Si", "Si", "Si", "Si", "Si", "Si", "Si", "Si", "Si", "Si", "Si", "Si", "Si", "Si", "Si", "Si", "Si", "Si", "Si", "Ti", "Ti", "Si", "Si", "Si", "Si", "Si", "Si", "Ti", "Ti", "Ti", "Ti", "Al", "Al", "Al", "Al", "Al", "Al", "Al", "Al", "Al", "Al", "Al", "Al", "Ti", "Ti", "Ti", "Ti", "Al", "Al", "Al", "Al", "Al", "Al", "Al", "Al", "Al", "Al", "Al", "Al", "Ti", "Ti", "Ti", "Ti", "Al", "Al", "Al", "Al"], "cartesian_positions_angstrom": [[-9.134, 4.765, -15.781], [-0.46, 2.049, -15.779], [-0.458, 4.792, -15.781], [-9.136, 2.022, -15.781], [-6.204, 4.78, -15.718], [-3.39, 2.035, -15.719], [-6.206, 2.046, -15.707], [-3.387, 4.769, -15.708], [-7.765, 3.437, -13.832], [-1.83, 3.375, -13.831], [-10.567, 0.688, -13.683], [-10.567, 3.407, -13.661], [-1.944, 0.687, -13.561], [-7.651, 0.686, -13.561], [-4.798, 0.688, -13.479], [-4.799, 3.407, -13.421], [-0.515, 4.722, -11.943], [-9.08, 2.092, -11.942], [-6.43, 2.172, -11.748], [-3.164, 4.639, -11.748], [-2.834, 2.239, -11.718], [-6.76, 4.573, -11.719], [-9.418, 4.787, -11.47], [-0.178, 2.026, -11.469], [-0.016, 5.398, -9.702], [-9.58, 1.412, -9.701], [-5.79, 1.345, -9.625], [-3.81, 0.022, -9.625], [-1.986, 1.468, -9.566], [-7.615, 5.34, -9.566], [-5.751, 2.712, -7.709], [-3.854, 4.093, -7.71], [-9.617, 2.694, -7.709], [-11.527, 4.112, -7.711], [-1.914, 2.781, -7.653], [-7.69, 4.024, -7.653], [-1.917, 1.364, -5.769], [-9.616, 1.356, -5.767], [-5.765, 1.36, -5.779], [0.007, 0.007, -5.767], [-7.692, -0.002, -5.768], [-3.844, 0.002, -5.779], [0.0, 4.08, -3.846], [-7.693, 4.08, -3.846], [-3.846, 4.08, -3.846], [-9.616, 2.72, -3.846], [-5.77, 2.72, -3.846], [-1.923, 2.72, -3.846], [-9.616, 1.36, -1.923], [-5.77, 1.36, -1.923], [-1.923, 1.36, -1.923], [-7.693, 0.0, -1.923], [-3.846, 0.0, -1.923], [0.0, 0.0, -1.923], [-7.693, 4.08, 0.0], [-3.846, 4.08, 0.0], [0.0, 4.08, 0.0], [-5.77, 2.72, 0.0], [-1.923, 2.72, 0.0], [-9.616, 2.72, 0.0], [-5.77, 1.36, 1.923], [-1.923, 1.36, 1.923], [-9.616, 1.36, 1.923], [-3.846, 0.0, 1.923], [0.0, 0.0, 1.923], [-7.693, 0.0, 1.923], [-3.846, 4.08, 3.846], [0.0, 4.08, 3.846], [-7.693, 4.08, 3.846], [-1.923, 2.72, 3.846], [-9.616, 2.72, 3.846], [-5.77, 2.72, 3.846], [-1.926, 1.36, 5.769], [-9.615, 1.359, 5.768], [-5.771, 1.353, 5.77], [-0.002, 0.002, 5.772], [-7.696, -0.005, 5.771], [-3.845, -0.005, 5.77], [-11.542, 4.063, 7.685], [-5.772, 2.728, 7.684], [-3.851, 4.077, 7.695], [-7.69, 4.081, 7.697], [-9.621, 2.713, 7.694], [-1.92, 2.71, 7.697], [-3.856, 0.039, 9.592], [-9.626, 1.31, 9.591], [-7.686, 0.022, 9.612], [-1.917, 1.326, 9.611], [-0.004, 5.38, 9.633], [-5.774, 1.408, 9.632], [-3.727, 4.17, 11.512], [-9.497, 2.615, 11.513], [-11.501, 4.01, 11.565], [-5.731, 2.776, 11.565], [-7.739, 4.172, 11.565], [-1.969, 2.612, 11.566], [-5.781, 4.683, 13.381], [-11.549, 2.101, 13.381], [-3.172, 4.936, 13.724], [-8.941, 1.845, 13.725], [-8.592, 4.817, 13.737], [-2.824, 1.962, 13.736], [-11.36, 4.855, 13.743], [-5.591, 1.928, 13.742], [-1.458, 0.655, 15.46], [-7.228, 0.686, 15.461], [-4.314, 3.397, 15.465], [-10.086, 3.384, 15.465], [-1.422, 3.382, 15.491], [-7.192, 3.398, 15.49], [-4.383, 0.65, 15.729], [-10.151, 0.692, 15.73], [-2.856, 4.75, 17.642], [-8.625, 2.031, 17.643], [-2.853, 2.05, 17.64], [-8.622, 4.73, 17.64], [-5.791, 2.048, 17.651], [-11.562, 4.734, 17.651], [-11.558, 2.035, 17.668], [-5.788, 4.745, 17.669], [-4.315, 0.682, 19.704], [-1.436, 3.395, 19.713], [-10.092, 0.659, 19.703], [-7.205, 3.386, 19.713], [-1.438, 0.675, 19.763], [-10.087, 3.382, 19.75], [-7.207, 0.666, 19.761], [-4.313, 3.398, 19.75], [-2.876, 2.034, 21.828], [-11.533, 4.746, 21.828], [-8.661, 2.029, 21.818], [-5.748, 4.752, 21.817], [-2.871, 4.747, 21.829], [-11.536, 2.033, 21.827], [-8.658, 4.753, 21.819], [-5.75, 2.028, 21.818], [-7.204, 0.671, 23.912], [-4.302, 3.38, 23.936], [-1.433, 0.668, 23.955], [-10.105, 3.401, 23.935], [-4.303, 0.661, 23.899], [-1.434, 3.388, 23.912], [-10.102, 0.679, 23.898], [-7.204, 3.391, 23.861]]}}, {"contact_face": "(001)", "contact_strains_percent": [0.6, -5.2], "area_angstrom2": 83.7, "formula": "Al64Si104Ti24", "electron_barrier_eV": 0.33, "hole_barrier_eV": 0.78, "interface_energy_J_per_m2": 0.97, "k_mesh": [6, 2, 1], "largest_force_eV_per_angstrom": 0.059, "relaxation_settled": true, "thickest_mixed_layer_angstrom": 0.2, "contact_atoms": 88, "contact_atoms_over_3.6_angstrom_from_the_semiconductors": 60, "structure_from_the_learned_potential": {"lattice_angstrom": [[0.0, 5.44, 0.0], [-15.386, 0.0, 0.0], [-6.732, -2.741, 40.25]], "species": ["Al", "Al", "Al", "Al", "Al", "Al", "Al", "Al", "Al", "Al", "Al", "Al", "Al", "Al", "Al", "Ti", "Ti", "Ti", "Al", "Ti", "Ti", "Al", "Ti", "Al", "Si", "Si", "Si", "Si", "Si", "Si", "Si", "Si", "Al", "Al", "Si", "Si", "Si", "Si", "Si", "Si", "Si", "Si", "Si", "Si", "Si", "Si", "Si", "Si", "Si", "Si", "Si", "Si", "Si", "Si", "Si", "Si", "Si", "Si", "Si", "Si", "Si", "Si", "Si", "Si", "Si", "Si", "Si", "Si", "Si", "Si", "Si", "Si", "Si", "Si", "Si", "Si", "Si", "Si", "Si", "Si", "Si", "Si", "Si", "Si", "Si", "Si", "Si", "Si", "Si", "Si", "Si", "Si", "Si", "Si", "Si", "Si", "Si", "Si", "Si", "Si", "Si", "Si", "Si", "Si", "Si", "Si", "Si", "Si", "Si", "Si", "Si", "Si", "Si", "Si", "Si", "Si", "Si", "Si", "Si", "Si", "Si", "Si", "Al", "Al", "Si", "Si", "Si", "Si", "Si", "Si", "Si", "Si", "Al", "Ti", "Al", "Ti", "Ti", "Al", "Ti", "Ti", "Ti", "Al", "Al", "Al", "Al", "Al", "Al", "Al", "Al", "Al", "Al", "Al", "Al", "Al", "Al", "Al", "Ti", "Ti", "Ti", "Ti", "Ti", "Ti", "Al", "Al", "Al", "Al", "Al", "Al", "Al", "Al", "Al", "Al", "Al", "Al", "Al", "Al", "Al", "Al", "Al", "Al", "Ti", "Ti", "Ti", "Ti", "Ti", "Ti", "Al", "Al", "Al", "Al", "Al", "Al"], "cartesian_positions_angstrom": [[-8.812, 4.706, -15.854], [-8.815, 1.995, -15.848], [-6.24, 4.71, -15.843], [-1.127, 4.821, -15.836], [-1.127, 2.076, -15.834], [-13.928, 4.812, -15.832], [-6.241, 2.008, -15.836], [-13.933, 2.065, -15.823], [-11.382, 2.016, -15.823], [-3.684, 4.772, -15.815], [-11.377, 4.75, -15.817], [-3.681, 2.051, -15.809], [-15.219, 3.458, -13.855], [-7.524, 0.625, -13.792], [-10.136, 3.279, -13.734], [-10.045, 0.578, -13.665], [-4.996, 0.601, -13.656], [-7.55, 3.373, -13.644], [-4.939, 3.31, -13.642], [-2.372, 3.488, -13.634], [-15.235, 0.703, -13.608], [-2.443, 0.794, -13.61], [-12.679, 3.478, -13.605], [-12.614, 0.769, -13.588], [-3.671, 4.747, -11.794], [-11.287, 4.665, -11.787], [-6.278, 2.002, -11.787], [-8.861, 2.015, -11.782], [-8.829, 4.637, -11.778], [-1.081, 4.741, -11.757], [-14.014, 2.168, -11.745], [-1.098, 2.206, -11.732], [-6.235, 4.705, -11.636], [-13.935, 4.758, -11.615], [-11.487, 0.103, -9.638], [-3.809, 0.111, -9.617], [-13.521, 1.303, -9.614], [-1.828, 1.413, -9.603], [-9.513, 1.432, -9.586], [-5.826, 1.362, -9.579], [-7.721, 5.333, -9.569], [-0.057, 5.301, -9.527], [-11.531, 4.099, -7.75], [-3.832, 4.107, -7.734], [-13.449, 2.712, -7.705], [-1.923, 2.736, -7.67], [-5.759, 2.745, -7.681], [-9.609, 2.749, -7.666], [-7.686, 4.049, -7.632], [-15.377, 4.018, -7.613], [-13.444, 1.36, -5.771], [-9.628, 1.353, -5.767], [-5.751, 1.364, -5.768], [-1.932, 1.353, -5.765], [-11.542, -0.018, -5.783], [-7.687, 0.024, -5.758], [-3.844, -0.012, -5.774], [0.007, 0.017, -5.755], [-11.539, 4.08, -3.846], [-7.693, 4.08, -3.846], [-3.846, 4.08, -3.846], [0.0, 4.08, -3.846], [-9.616, 2.72, -3.846], [-5.77, 2.72, -3.846], [-1.923, 2.72, -3.846], [-13.462, 2.72, -3.846], [-9.616, 1.36, -1.923], [-5.77, 1.36, -1.923], [-1.923, 1.36, -1.923], [-13.462, 1.36, -1.923], [-7.693, 0.0, -1.923], [-3.846, 0.0, -1.923], [0.0, 0.0, -1.923], [-11.539, 0.0, -1.923], [-7.693, 4.08, 0.0], [-3.846, 4.08, 0.0], [0.0, 4.08, 0.0], [-11.539, 4.08, 0.0], [-5.77, 2.72, 0.0], [-1.923, 2.72, 0.0], [-13.462, 2.72, 0.0], [-9.616, 2.72, 0.0], [-5.77, 1.36, 1.923], [-1.923, 1.36, 1.923], [-13.462, 1.36, 1.923], [-9.616, 1.36, 1.923], [-3.846, 0.0, 1.923], [0.0, 0.0, 1.923], [-11.539, 0.0, 1.923], [-7.693, 0.0, 1.923], [-3.846, 4.08, 3.846], [0.0, 4.08, 3.846], [-11.539, 4.08, 3.846], [-7.693, 4.08, 3.846], [-1.923, 2.72, 3.846], [-13.462, 2.72, 3.846], [-9.616, 2.72, 3.846], [-5.77, 2.72, 3.846], [-1.91, 1.349, 5.766], [-13.48, 1.356, 5.77], [-9.606, 1.349, 5.765], [-5.788, 1.359, 5.767], [0.002, -0.023, 5.784], [-11.547, 0.013, 5.757], [-7.694, -0.017, 5.777], [-3.853, 0.02, 5.759], [-11.548, 4.008, 7.61], [-3.854, 4.037, 7.629], [-1.932, 2.739, 7.667], [-5.782, 2.734, 7.682], [-9.618, 2.726, 7.673], [-13.476, 2.703, 7.705], [-7.707, 4.097, 7.735], [-15.395, 4.088, 7.746], [-11.485, 5.288, 9.525], [-3.818, 5.315, 9.567], [-5.711, 1.345, 9.578], [-2.026, 1.414, 9.584], [-9.711, 1.398, 9.604], [-13.406, 1.289, 9.612], [-7.729, 0.098, 9.62], [-0.054, 0.087, 9.636], [-12.993, 4.736, 11.609], [-5.304, 4.682, 11.633], [-10.443, 2.188, 11.73], [-10.46, 4.717, 11.75], [-12.913, 2.147, 11.746], [-2.708, 4.618, 11.774], [-2.671, 2.002, 11.779], [-5.255, 1.979, 11.786], [-0.252, 4.645, 11.782], [-7.864, 4.719, 11.791], [-14.305, 0.747, 13.591], [-14.245, 3.458, 13.602], [-9.092, 0.773, 13.61], [-11.68, 0.681, 13.603], [-9.163, 3.469, 13.629], [-6.601, 3.286, 13.648], [-3.987, 3.355, 13.641], [-6.536, 0.576, 13.655], [-1.485, 0.563, 13.661], [-1.405, 3.265, 13.737], [-4.011, 0.606, 13.795], [-11.707, 3.439, 13.856], [-7.851, 2.027, 15.812], [-7.849, 4.75, 15.812], [-0.156, 4.73, 15.819], [-0.151, 1.996, 15.82], [-12.986, 2.044, 15.823], [-5.292, 1.987, 15.834], [-12.991, 4.793, 15.829], [-10.405, 2.056, 15.831], [-10.406, 4.801, 15.834], [-5.292, 4.688, 15.845], [-2.718, 1.976, 15.85], [-2.72, 4.687, 15.852], [-6.57, 3.369, 17.962], [-4.005, 0.635, 17.968], [-11.697, 3.402, 17.958], [-9.134, 0.686, 17.959], [-1.437, 3.35, 17.966], [-14.26, 0.665, 17.957], [-4.006, 3.353, 18.0], [-1.44, 0.631, 17.992], [-9.134, 3.405, 17.979], [-6.573, 0.651, 17.983], [-14.263, 3.384, 17.977], [-11.698, 0.684, 17.992], [-5.287, 4.739, 20.126], [-2.722, 1.999, 20.128], [-10.414, 4.756, 20.125], [-7.851, 2.036, 20.123], [-0.157, 4.719, 20.122], [-12.978, 2.02, 20.124], [-5.288, 2.017, 20.131], [-2.723, 4.721, 20.13], [-10.413, 2.036, 20.126], [-7.852, 4.756, 20.126], [-0.156, 2.001, 20.122], [-12.977, 4.737, 20.121], [-9.132, 3.406, 22.289], [-6.568, 0.681, 22.291], [-14.261, 3.355, 22.281], [-11.695, 0.651, 22.287], [-4.006, 3.383, 22.292], [-1.442, 0.629, 22.283], [-6.571, 3.402, 22.258], [-4.006, 0.663, 22.274], [-11.697, 3.372, 22.267], [-9.135, 0.685, 22.271], [-1.444, 3.35, 22.259], [-14.262, 0.633, 22.252]]}, "structure_relaxed_in_r2scan": {"lattice_angstrom": [[0.0, 5.44, 0.0], [-15.386, 0.0, 0.0], [-6.746, -2.737, 40.246]], "species": ["Al", "Al", "Al", "Al", "Al", "Al", "Al", "Al", "Al", "Al", "Al", "Al", "Al", "Al", "Al", "Ti", "Ti", "Ti", "Al", "Ti", "Ti", "Al", "Ti", "Al", "Si", "Si", "Si", "Si", "Si", "Si", "Si", "Si", "Al", "Al", "Si", "Si", "Si", "Si", "Si", "Si", "Si", "Si", "Si", "Si", "Si", "Si", "Si", "Si", "Si", "Si", "Si", "Si", "Si", "Si", "Si", "Si", "Si", "Si", "Si", "Si", "Si", "Si", "Si", "Si", "Si", "Si", "Si", "Si", "Si", "Si", "Si", "Si", "Si", "Si", "Si", "Si", "Si", "Si", "Si", "Si", "Si", "Si", "Si", "Si", "Si", "Si", "Si", "Si", "Si", "Si", "Si", "Si", "Si", "Si", "Si", "Si", "Si", "Si", "Si", "Si", "Si", "Si", "Si", "Si", "Si", "Si", "Si", "Si", "Si", "Si", "Si", "Si", "Si", "Si", "Si", "Si", "Si", "Si", "Si", "Si", "Si", "Si", "Al", "Al", "Si", "Si", "Si", "Si", "Si", "Si", "Si", "Si", "Al", "Ti", "Al", "Ti", "Ti", "Al", "Ti", "Ti", "Ti", "Al", "Al", "Al", "Al", "Al", "Al", "Al", "Al", "Al", "Al", "Al", "Al", "Al", "Al", "Al", "Ti", "Ti", "Ti", "Ti", "Ti", "Ti", "Al", "Al", "Al", "Al", "Al", "Al", "Al", "Al", "Al", "Al", "Al", "Al", "Al", "Al", "Al", "Al", "Al", "Al", "Ti", "Ti", "Ti", "Ti", "Ti", "Ti", "Al", "Al", "Al", "Al", "Al", "Al"], "cartesian_positions_angstrom": [[-8.804, 4.72, -15.864], [-8.804, 1.992, -15.853], [-6.232, 4.714, -15.848], [-1.124, 4.818, -15.838], [-1.125, 2.067, -15.834], [-13.917, 4.802, -15.849], [-6.232, 1.999, -15.833], [-13.922, 2.053, -15.835], [-11.372, 2.018, -15.83], [-3.678, 4.772, -15.79], [-11.37, 4.756, -15.812], [-3.676, 2.042, -15.803], [-15.199, 3.467, -13.89], [-7.525, 0.595, -13.761], [-10.123, 3.285, -13.794], [-10.037, 0.587, -13.65], [-5.002, 0.595, -13.642], [-7.539, 3.347, -13.658], [-4.916, 3.3, -13.658], [-2.344, 3.512, -13.598], [-15.23, 0.719, -13.595], [-2.446, 0.819, -13.583], [-12.665, 3.467, -13.606], [-12.599, 0.764, -13.599], [-3.703, 4.749, -11.796], [-11.266, 4.627, -11.804], [-6.258, 2.009, -11.786], [-8.898, 2.061, -11.781], [-8.838, 4.601, -11.797], [-1.028, 4.737, -11.745], [-14.008, 2.185, -11.748], [-1.082, 2.222, -11.715], [-6.251, 4.662, -11.653], [-13.902, 4.778, -11.65], [-11.491, 0.084, -9.655], [-3.8, 0.132, -9.619], [-13.538, 1.275, -9.634], [-1.848, 1.473, -9.578], [-9.509, 1.407, -9.591], [-5.832, 1.354, -9.578], [-7.716, 5.306, -9.588], [-0.138, 5.322, -9.518], [-11.54, 4.085, -7.766], [-3.848, 4.135, -7.73], [-13.471, 2.696, -7.719], [-1.94, 2.769, -7.646], [-5.761, 2.744, -7.685], [-9.615, 2.732, -7.673], [-7.696, 4.043, -7.638], [-15.388, 4.033, -7.611], [-13.445, 1.36, -5.776], [-9.637, 1.347, -5.771], [-5.759, 1.37, -5.77], [-1.943, 1.356, -5.767], [-11.548, -0.032, -5.793], [-7.692, 0.02, -5.764], [-3.857, -0.004, -5.767], [0.006, 0.025, -5.754], [-11.539, 4.08, -3.846], [-7.693, 4.08, -3.846], [-3.846, 4.08, -3.846], [0.0, 4.08, -3.846], [-9.616, 2.72, -3.846], [-5.77, 2.72, -3.846], [-1.923, 2.72, -3.846], [-13.462, 2.72, -3.846], [-9.616, 1.36, -1.923], [-5.77, 1.36, -1.923], [-1.923, 1.36, -1.923], [-13.462, 1.36, -1.923], [-7.693, 0.0, -1.923], [-3.846, 0.0, -1.923], [0.0, 0.0, -1.923], [-11.539, 0.0, -1.923], [-7.693, 4.08, 0.0], [-3.846, 4.08, 0.0], [0.0, 4.08, 0.0], [-11.539, 4.08, 0.0], [-5.77, 2.72, 0.0], [-1.923, 2.72, 0.0], [-13.462, 2.72, 0.0], [-9.616, 2.72, 0.0], [-5.77, 1.36, 1.923], [-1.923, 1.36, 1.923], [-13.462, 1.36, 1.923], [-9.616, 1.36, 1.923], [-3.846, 0.0, 1.923], [0.0, 0.0, 1.923], [-11.539, 0.0, 1.923], [-7.693, 0.0, 1.923], [-3.846, 4.08, 3.846], [0.0, 4.08, 3.846], [-11.539, 4.08, 3.846], [-7.693, 4.08, 3.846], [-1.923, 2.72, 3.846], [-13.462, 2.72, 3.846], [-9.616, 2.72, 3.846], [-5.77, 2.72, 3.846], [-1.901, 1.345, 5.77], [-13.479, 1.358, 5.775], [-9.595, 1.354, 5.766], [-5.78, 1.368, 5.77], [0.01, -0.034, 5.793], [-11.544, 0.023, 5.754], [-7.682, -0.006, 5.768], [-3.846, 0.017, 5.765], [-11.536, 4.027, 7.609], [-3.842, 4.037, 7.637], [-1.923, 2.726, 7.674], [-5.777, 2.738, 7.686], [-9.598, 2.763, 7.647], [-13.453, 2.691, 7.719], [-7.69, 4.129, 7.729], [-15.384, 4.079, 7.765], [-11.4, 5.313, 9.518], [-3.821, 5.298, 9.588], [-5.705, 1.346, 9.578], [-2.027, 1.398, 9.59], [-9.689, 1.464, 9.577], [-13.384, 1.267, 9.633], [-7.737, 0.123, 9.62], [-0.044, 0.076, 9.655], [-13.017, 4.763, 11.649], [-5.282, 4.648, 11.653], [-10.453, 2.208, 11.715], [-10.505, 4.723, 11.744], [-12.913, 2.17, 11.749], [-2.695, 4.588, 11.797], [-2.635, 2.047, 11.781], [-5.275, 1.994, 11.787], [-0.267, 4.613, 11.803], [-7.83, 4.734, 11.795], [-14.319, 0.749, 13.599], [-14.254, 3.452, 13.606], [-9.086, 0.804, 13.583], [-11.688, 0.704, 13.595], [-9.188, 3.497, 13.599], [-6.616, 3.285, 13.658], [-3.995, 3.333, 13.658], [-6.53, 0.58, 13.643], [-1.495, 0.572, 13.65], [-1.41, 3.27, 13.794], [-4.008, 0.58, 13.761], [-11.72, 3.452, 13.889], [-7.856, 2.026, 15.804], [-7.854, 4.756, 15.79], [-0.162, 4.74, 15.813], [-0.16, 2.002, 15.83], [-12.996, 2.037, 15.836], [-5.3, 1.983, 15.834], [-13.001, 4.786, 15.849], [-10.407, 2.05, 15.834], [-10.408, 4.802, 15.838], [-5.3, 4.698, 15.848], [-2.728, 1.976, 15.853], [-2.728, 4.704, 15.864], [-6.579, 3.374, 17.961], [-4.012, 0.649, 17.973], [-11.7, 3.39, 17.958], [-9.139, 0.684, 17.953], [-1.446, 3.364, 17.972], [-14.266, 0.667, 17.952], [-4.014, 3.37, 17.997], [-1.446, 0.643, 18.001], [-9.138, 3.403, 17.987], [-6.576, 0.653, 17.989], [-14.266, 3.387, 17.995], [-11.701, 0.671, 17.995], [-5.295, 4.741, 20.127], [-2.727, 2.007, 20.124], [-10.421, 4.755, 20.125], [-7.855, 2.035, 20.122], [-0.164, 4.727, 20.123], [-12.982, 2.021, 20.12], [-5.296, 2.018, 20.13], [-2.728, 4.729, 20.129], [-10.42, 2.035, 20.118], [-7.856, 4.755, 20.128], [-0.163, 2.009, 20.118], [-12.98, 4.738, 20.117], [-9.138, 3.404, 22.294], [-6.577, 0.669, 22.289], [-14.265, 3.368, 22.274], [-11.698, 0.653, 22.286], [-4.011, 3.386, 22.295], [-1.445, 0.643, 22.275], [-6.576, 3.39, 22.251], [-4.01, 0.667, 22.252], [-11.701, 3.372, 22.258], [-9.14, 0.683, 22.259], [-1.445, 3.362, 22.246], [-14.263, 0.649, 22.25]]}}], "notes_on_the_results": {"notes": ["the search could add or remove atoms at the chemical potentials given, as if from a reservoir, and the interface energy includes what that gained; had the two crystals been their only source, with pure elements left over, the same cells would give 1.25 J/m², or less if those elements reacted in turn"]}, "run_times": ["structure search with the learned potential PET-MAD, 6 runs (144 to 192 atoms): 686 to 1,193 s each on 16 vCPUs (AMD EPYC, Intel Xeon).", "r²SCAN relaxation in our DFT code, 3 runs (144 to 192 atoms): 108 to 250 s each on 16 vCPUs (AMD EPYC).", "r²SCAN single point in our DFT code (176 atoms): 682 s on 16 vCPUs (Intel Xeon).", "r²SCAN single point in our DFT code, 2 runs (144 to 192 atoms): 63 to 150 s each on 16 vCPUs (AMD EPYC)."]}